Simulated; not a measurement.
{"fragment": "Si3H8", "formula": "Si3H8", "covered_by": "CH2CHCH2*, 7 in the cell, or 6.3 a nm²", "face": "CoSi₂(111)", "about": "Part of a network of reactions for the thermal atomic layer deposition of CoSi2 on itself. The slab was cut from the crystal at rev-vdW-DF2's lattice (a = 5.349 Å), and is 10.7 Å thick, with its lowest 50% of atoms held and Si outermost. In rev-vdW-DF2 it had the lowest surface energy of 18 endings of 9 low-index faces that aren't polar, each in its smallest cell, at chemical potentials midway between those of the film's equilibria with its two neighbouring solids. In rev-vdW-DF2's tests of this slab with Cl, CO and an adatom, a finer k-mesh than the energies' moved an energy of adsorption by up to 0.02 eV (1.6%), a wider cell (where the site was the same) by 0.01 eV (1.2%), and more held layers by 0.09 eV (7.5%), where the percentages are of those energies' mean size.", "method": "Plane-wave PAW DFT in our DFT code. rev-vdW-DF2 made the structures and vibrations, from starts that learned potentials proposed, and r²SCAN+rVV10, optB88-vdW and RPBE are single points on those structures. optB88-vdW is close kin to rev-vdW-DF2, so their agreement shows little. RPBE has no dispersion, so it binds large fragments too weakly, to the slab and to each other. A star marks what is adsorbed. Energies are electronic, with no zero-point energy unless they say so. PET-MAD ran with D3 dispersion. The slab is Co36Si72, with its lowest 54 atoms held, in a cell of 1.12 nm² by 32.5 Å, with a dipole correction. Its k-mesh is 2×2 shifted for structures and 3×3 shifted for energies, which are extrapolated from a Gaussian smearing of 0.2 eV. Each energy had a search for lower electronic states. rev-vdW-DF2's also tested for a magnet, and the other methods have spin only where it found one. In a bond or a structure the slab's atoms are marked (s) and the layer's (l), and z is from the slab's highest atom under the layer alone. Atoms count as bonded within 1.22 times the sum of their covalent radii plus 0.1 Å, and hollows of different stacking aren't told apart. Wavenumbers are with the slab held still, so by the reduced mass the stretch of a bond to one of its atoms is too low, by up to about half where that atom is much the lighter. The layer is held still too, so the stretch of a heavy atom's bond to one of its light atoms can be several times too low. The layer's copies are spectators, and whatever the equation names is added to them. Every structure has that same count, which stay whole on the slab but are arranged anew, and its energy is taken against the layer alone, as its own search arranged it, which needn't be the lowest way. What is added can squeeze the spectators into the rest of a small cell, which can cost more than on a wide face at this coverage. Only a metal atom that is added, bare or in a complex, may bond to spectators, and not if one of its ligands is their like. Any other bond to one counts as another species, and so as another step. Whether such a layer would form, or last at a process's temperature, isn't tested here.", "the_layer_alone_in_rev-vdW-DF2": {"copies_by_their_bonds": {"C to 1 Si": 5, "C to 1 Co; C to 1 Si (×2)": 2}, "it_rebuilds_the_face": "It moves atoms of the slab by up to about 0.9 Å."}, "known_errors": ["Against 9 binding energies of H, O and small molecules on Ru, Rh and Ir, derived from measurements, the mean absolute error was 0.33 eV (29% of the mean size) in rev-vdW-DF2, 0.49 (43%) in r²SCAN+rVV10, 0.33 (29%) in optB88-vdW and 0.29 (25%) in RPBE. In rev-vdW-DF2, all of them were too strong. RPBE's error is mostly that of NH₃ and two alkanes, which it binds too weakly or not at all. In rev-vdW-DF2, 7 differences between them of over 0.2 eV (0.61 on average) were 25% off, and 100% had the right sign. So rev-vdW-DF2 missed our pass mark (0.2 eV and 25%, with differences under 50% off and 85% right in sign). Trends between faces are barely tested. No measured case had a halogen, a precursor or a large ligand, or was on Mo or a compound.", "That check is of clean faces. Among spectators only two values were checked, water's binding among O on Ru and CO's barrier to burning among O on Rh (with 0.44 of a layer, against the measured 0.5), and the mean absolute error was 0.18 eV (20% of the mean size) in rev-vdW-DF2, 0.33 (37%) in r²SCAN+rVV10, 0.18 (21%) in optB88-vdW and 0.27 (30%) in RPBE. These are too few for a pass.", "A lower arrangement may exist. A fragment that is no step's reactant has seldom had such a start.", "Of 161 random states and tops on covered faces, a search twice as long from another seed found one lower by over 0.1 eV for 29 (18%), by 1.12 eV at most, and only a higher one for 25. It found one for 1 of the 2 that had none.", "In 14 random cases with no spin in the narrower cells, VASP's r²SCAN+rVV10 gave the saddles' heights over their two ends within 0.008 eV of this program's on average (1.0% of their mean size), and 0.04 eV at worst."], "search": "The learned potential PET-MAD relaxed 112 starts, and then 64 changes to the lowest. The starts brought the free molecule down onto the layer or into a hole in it, or took its poses from the clean face, so a lower form may lie behind a barrier. Some were set aside, as two spectators came within bonding distance (22 starts); a spectator rose out of contact with the slab (5 starts); a spectator broke up (4 starts); it bonded to a spectator (3 starts); one of the slab's atoms left its site (1 start). Another learned potential relaxed the lowest again. DFT relaxed 5 of the proposed structures.", "reaction": "Si3H8(g) → Si3H8*", "its_energy_eV": {"covered": {"rev-vdW-DF2": -0.46, "r²SCAN+rVV10": -0.44, "optB88-vdW": -0.64, "RPBE": 0.23, "range": "0.87 eV, 197% of their mean size (0.20 eV without RPBE)", "signs": "differ, but only by RPBE's"}, "clean": {"rev-vdW-DF2": -0.52, "r²SCAN+rVV10": -0.5, "optB88-vdW": -0.63, "RPBE": 0.28}}, "rise_from_the_clean_face_eV": {"rev-vdW-DF2": 0.06, "r²SCAN+rVV10": 0.06, "optB88-vdW": -0.01, "RPBE": -0.05, "range": "0.11 eV, of values near zero (0.07 eV without RPBE)", "signs": "differ, but only by RPBE's"}, "in_rev-vdW-DF2": {"bonded": "it lies clear of the slab", "bonded_on_the_clean_face": "no bond to the slab", "bonds_to_the_slab_Å": "none, and the nearest contact is 4.59 Å", "own_bonds_Å": {"Si1–H2": 1.5, "Si1–H3": 1.49, "Si1–H4": 1.49, "Si1–Si5": 2.35, "Si5–H6": 1.5, "Si5–H7": 1.49, "Si5–Si8": 2.35, "Si8–H9": 1.49, "Si8–H10": 1.49, "Si8–H11": 1.5}, "bader_charge_e": 0.01, "bader_charges_e": {"Si1": 1.93, "Si5": 1.28, "Si8": 1.94}, "work_function_eV": {"the_layer_alone": 4.17, "with_it": 4.24}, "wavenumbers_cm-1": "30 35 47 52 53 58 103 121 133 304 376 406 424 450 548 571 676 692 839 853 891 913 915 920 924 2116 2137 2143 2151 2153 2156 2162 2170", "to_the_nearest_spectators_Å": ["H7–H(l) 2.20", "H9–H(l) 2.69", "Si5–H(l) 3.28"], "structure_Å": "Si1 0.00 0.00 5.98; H2 -0.91 0.58 4.95; H3 1.28 0.77 5.97; H4 -0.64 0.17 7.33; Si5 0.43 -2.27 5.58; H6 -0.82 -3.06 5.82; H7 0.83 -2.47 4.16; Si8 2.09 -3.08 7.02; H9 3.40 -2.41 6.75; H10 1.70 -2.80 8.44; H11 2.27 -4.55 6.86; H(l) 1.67 -2.97 2.19; H(l) 4.50 -0.87 4.85; H(l) -2.64 -2.29 4.41"}, "notes_on_the_results": {"doubts": ["Si3H8*, with the layer, moves an atom of the slab by about 0.92 Å, so it doesn't simply lie on the face as that was cut."]}, "run_times": ["a search for a fragment's layers with the learned potential PET-MAD (196 atoms): 9,457 s on 16 vCPUs (AMD EPYC).", "anneals by molecular dynamics, and relaxations with a learned potential, and not DFT (164 atoms): 122 s on one shared H100.", "relaxations with a learned potential, and not DFT, 2 runs (164 to 175 atoms): 2 to 3 s each on one shared H100.", "rev-vdW-DF2 relaxation of a slab in our DFT code, 9 runs (164 to 175 atoms): 166 to 431 s each on 16 vCPUs (AMD EPYC).", "rev-vdW-DF2 single point on a slab in our DFT code, with a search for lower electronic states, 4 runs (164 to 175 atoms): 71 to 1,298 s each on 16 vCPUs (AMD EPYC, Intel Xeon).", "a search for a fragment's poses with the learned potential PET-MAD (119 atoms): 894 s on 16 vCPUs (AMD EPYC).", "a search for a fragment's poses among spectators with the learned potential PET-MAD (175 atoms): 2,238 s on 16 vCPUs (AMD EPYC).", "r²SCAN+rVV10 single point on a slab in our DFT code, with a search for lower electronic states, 2 runs (164 to 175 atoms): 226 to 331 s each on 16 vCPUs (AMD EPYC).", "optB88-vdW single point on a slab in our DFT code, with a search for lower electronic states, 2 runs (164 to 175 atoms): 109 to 139 s each on 16 vCPUs (AMD EPYC).", "RPBE single point on a slab in our DFT code, with a search for lower electronic states, 2 runs (164 to 175 atoms): 49 to 313 s each on 16 vCPUs (AMD EPYC, Intel Xeon).", "rev-vdW-DF2 force constants of an adsorbate by finite differences in our DFT code, 2 runs (175 atoms): 795 to 1,845 s each on 16 vCPUs (AMD EPYC, Intel Xeon)."]}